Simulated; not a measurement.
{"formula": "CsCaIrCl6", "space_group": "P312", "property": "effective masses", "method": {"name": "r²SCAN+rVV10 without spin–orbit coupling or phonons, as the bare bands' conductivity masses, averaged over each edge's carriers at 300 K", "program": "The DFT code and BoltzTraP2 26.3.1"}, "notes": ["A carrier's mass is the harmonic mean over directions.", "The distance to the next band is the least at one k-point, among the states within 0.1 eV of the edge.", "Spin–orbit coupling on its heavy atoms can change the masses markedly.", "Coordinates of k are in the reciprocal axes of the conventional cell.", "The remaining notes are on the crystal's structure and ground state.", "In our tests on compounds of Rh, Ir, Pd, Pt or Au with oxygen or a halogen, the gap in r²SCAN+rVV10 was typically 30 to 50% narrower than HSE06's, which may itself be too wide.", "With spin–orbit coupling a gap in r²SCAN+rVV10 is usually too narrow, so it needn't be nearer the real one than the gap without."], "caution": "Some of these results are doubtful; see the notes after them.", "values": {"electron_mass_mₑ": 6.8, "electron_masses_by_direction_mₑ": {"in the ab plane": 7.4, "along c": 5.8}, "electron_density_of_states_mass_mₑ": 10, "effective_density_of_conduction_states_at_300_K_per_cm3": 8.3e+20, "conduction_bottom_at": "near k = (0.67, −0.33, 0.17)", "distance_to_the_next_conduction_band_eV": 0.01, "hole_mass_mₑ": 10, "hole_masses_by_direction_mₑ": {"in the ab plane": 8.2, "along c": 20}, "hole_density_of_states_mass_mₑ": 16, "effective_density_of_valence_states_at_300_K_per_cm3": 1.5e+21, "valence_top_at": "M", "distance_to_the_next_valence_band_eV": 0.0}, "structure": {"cell": {"a": 6.564, "c": 7.731}, "sites": [["Cs", "1a", 0, 0, 0], ["Ca", "1d", "1/3", "2/3", 0.5], ["Ir", "1f", "2/3", "1/3", 0.5], ["Cl", "6l", 0.3793, 0.0415, 0.6816]], "relaxed_in": "r²SCAN+rVV10", "starting_structure": "a calculated one from the Alexandria database"}, "ground_state": {"method": "r²SCAN+rVV10", "program": "dft", "energy_above_hull_meV_per_atom": 65, "magnetic_order": "none"}, "notes_on_the_results": {"on_the_method": {"known_error": "We have no test on bands as narrow as its electrons' and holes', whose masses depend strongly on the functional, and whose real carriers often hop as small polarons."}}, "run_times": {"this_property": ["r²SCAN+rVV10 single point with band energies, 2 runs (9 atoms, 48 k-points): 8 s (bands at 1 k-point) and 19 s (bands at 33 k-points) on 4 vCPUs (Intel Xeon).", "r²SCAN+rVV10 single point with band energies, 4 runs (9 atoms, 48 k-points): from 8 s (bands at 183 k-points) to 24 s (bands at 320 k-points) on 16 vCPUs, summing to 56 s.", "BoltzTraP2, band interpolation and Boltzmann transport (9 atoms, 5 bands, 251 irreducible k-points): 7 s on 4 vCPUs (AMD EPYC).", "Together these used 17 vCPU-minutes."]}}